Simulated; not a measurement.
{"formula": "Ca2GeO4", "space_group": "Pnma", "property": "Seebeck coefficient against doping and temperature", "of": {"carriers": "holes"}, "method": {"name": "Boltzmann equation at a constant relaxation time, on r²SCAN's bands with spin–orbit coupling", "program": "The DFT code and BoltzTraP2 26.3.1", "known_error": "In our only tests with gaps over 1 eV in r²SCAN, on three oxides and TiCoSb, whose gaps reach 2.2 eV, it fell short of all 14 measured coefficients, typically by a third. Our checks add no k-points between the lines that a note describes, so a value can occasionally be off by several times what they show, above all where many bands cross near an edge, as in a supercell."}, "notes": ["Each mass is that of one parabolic band with as many holes and the same conductivity or Seebeck coefficient.", "The values without an axis are for grains of all orientations side by side.", "While one sign of carrier conducts, the coefficient depends on how the relaxation time changes with energy, and not on its length. The second set of values has scattering in proportion to the density of states, which in doped crystals missed measurements by more, nearly always falling short, and sometimes had the wrong sign.", "Doping only moves the Fermi level in the static crystal's bands, which is crude at 10²¹ per cm³. Phonon drag and polarons are left out, and whether the crystal can be so doped or so heated isn't calculated.", "The remaining notes are on the crystal's structure and ground state.", "The gap in r²SCAN is typically 20 to 30% too narrow, by our tests."], "caution": "Some of these results are doubtful; see the notes after them.", "structure": {"cell": {"a": 11.388, "b": 6.778, "c": 5.238}, "sites": [["Ca", "4a", 0, 0, 0], ["Ca", "4c", 0.2204, 0.25, 0.4922], ["Ge", "4c", 0.4039, 0.25, 0.9303], ["O", "4c", 0.0461, 0.25, 0.7124], ["O", "4c", 0.4072, 0.25, 0.2634], ["O", "8d", 0.1637, 0.5438, 0.2837]], "relaxed_in": "r²SCAN", "starting_structure": "a measured one from the Crystallography Open Database"}, "values": {"net_doping_per_cm3": [1e+18, 1e+19, 1e+20, 1e+21], "seebeck_coefficient_microvolt_per_K": {"300 K": [720, 522, 324, 132], "600 K": [788, 590, 391, 196], "900 K": [830, 632, 434, 237]}, "seebeck_coefficient_with_scattering_by_density_of_states_microvolt_per_K": {"300 K": [693, 495, 296, 99], "600 K": [752, 553, 355, 156], "900 K": [793, 594, 396, 198]}, "seebeck_coefficient_by_axis_microvolt_per_K": {"a": {"300 K": [721, 523, 328, 172], "600 K": [869, 670, 473, 285], "900 K": [910, 712, 514, 316]}, "b": {"300 K": [722, 524, 326, 133], "600 K": [782, 584, 385, 188], "900 K": [815, 616, 418, 219]}, "c": {"300 K": [715, 517, 318, 116], "600 K": [776, 577, 379, 183], "900 K": [836, 637, 439, 246]}}, "conductivity_over_relaxation_time_1e18_per_ohm_m_s": {"300 K": [0.0055, 0.055, 0.55, 4.8], "600 K": [0.0036, 0.036, 0.36, 3.2], "900 K": [0.0025, 0.025, 0.24, 2.3]}, "conductivity_over_relaxation_time_by_axis_1e18_per_ohm_m_s": {"a": {"300 K": [0.00094, 0.0093, 0.091, 0.76], "600 K": [0.00088, 0.0088, 0.088, 0.88], "900 K": [0.00089, 0.0089, 0.089, 0.89]}, "b": {"300 K": [0.012, 0.12, 1.2, 11], "600 K": [0.0078, 0.078, 0.78, 7.0], "900 K": [0.0051, 0.051, 0.5, 4.6]}, "c": {"300 K": [0.0035, 0.035, 0.34, 3.0], "600 K": [0.0021, 0.021, 0.2, 1.8], "900 K": [0.0014, 0.014, 0.14, 1.2]}}, "fermi_level_below_the_valence_band_top_eV": {"300 K": [-0.16, -0.1, -0.04, 0.03], "600 K": [-0.38, -0.26, -0.14, -0.01], "900 K": [-0.62, -0.45, -0.27, -0.08]}, "conductivity_mass_in_electron_masses": {"300 K": [5.1, 5.1, 5.2, 5.9], "600 K": [7.8, 7.8, 7.9, 8.8], "900 K": [11, 12, 12, 13]}, "seebeck_mass_in_electron_masses": {"300 K": [5.8, 5.8, 5.7, 5.1], "600 K": [4.9, 4.9, 4.9, 4.6], "900 K": [4.5, 4.5, 4.5, 4.4]}, "highest_power_factor_over_relaxation_time_1e10_W_per_m_K2_s": {"300 K": 9.1, "600 K": 12, "900 K": 13}, "doping_at_that_power_factor_per_cm3": {"300 K": 6e+20, "600 K": 1e+21, "900 K": 1e+21}, "seebeck_coefficient_at_that_power_factor_microvolt_per_K": {"300 K": 178, "600 K": 196, "900 K": 237}, "gap_of_these_bands_eV": 4.33}, "ground_state": {"method": "r²SCAN", "program": "dft", "energy_above_hull_meV_per_atom": 0, "magnetic_order": "none"}, "notes_on_the_results": {"notes": ["The holes are so heavy that they may hop rather than move in bands, which the calculation assumes.", "The bands have a gap of 4.33 eV, against a gap of 4.32 eV without spin–orbit coupling.", "Within 0.3 eV of their top, the valence bands have maxima at the zone-boundary point k = (0, 0, 0.5) (one valley, shared by 2 bands), at Γ (one valley, 0.12 eV lower), at Γ (one valley, 0.15 eV lower), at the zone-boundary point k = (0.5, 0, 0) (one valley, 0.19 eV lower) and further off at other points. Here k is in the reciprocal axes of the conventional cell. Valleys with a barrier of under 15 meV between them count as one. Where two bands cross, the interpolation can make the crossing look like a valley.", "The sums count the calculated bands' states within 1.2 eV of the band edges, with BoltzTraP2's limit on the Fermi function's argument (fd._FD_XMAX) set to 60. For the second set, our script finds the mean squared velocity at each energy in bins of 0.005 meV, on up to eight randomly shifted k-meshes.", "BoltzTraP2 interpolated the bands from 206 k-points that symmetry leaves distinct, and misses further points near the edges by about 1 meV. The crystal's lattice planes lie up to 11.4 Å apart, so each k-point near a band edge was put on a line of 12 across the zone, at right angles to those planes. As a check, the sums were repeated with lines of half as many, and with a Fourier series that is smoother from one line to the next, each time with other random shifts. That changes the given tables of Seebeck coefficients and conductivities by 4% or less, with a coefficient's size taken as at least 86 μV/K and at most 500.", "The highest power factor is sought among the dopings of 10¹⁷ to 10²¹ per cm³ that give the coefficient the carriers' own sign, and leave the Fermi level within 0.5 eV of the gap. At 600 and 900 K it is still rising at one of those limits.", "The remaining notes are on the crystal's structure and ground state.", "Learned potentials relaxed some other structures of this formula and put them higher, and DFT didn't calculate them, so one may still be lower."]}, "run_times": {"this_property": ["r²SCAN+SOC single point with band energies, 4 runs (28 atoms, 24 k-points): from 35 s (bands at 28 k-points) to 3.0 min (bands at 125 k-points) on 16 vCPUs, summing to 5.7 min.", "BoltzTraP2, band interpolation and Boltzmann transport, 3 runs (28 atoms, 28 bands): from 27 s to 33 s (both of those: 206 irreducible k-points) on 4 vCPUs (AMD EPYC), summing to 89 s.", "BoltzTraP2, band interpolation and search for valleys (28 atoms, 28 bands, 87 irreducible k-points): 2 s on 4 vCPUs (AMD EPYC).", "Together these used 96 vCPU-minutes."]}}